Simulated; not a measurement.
{"material": "amorphous Nd₂Ti₂O₇ on monolayer WSe₂", "family": "amorphous insulators on monolayer channels", "design": {"channel": "WSe2", "host": "Ti", "guest": "Nd", "share": 0.5, "nitrogen": 0}, "what": "one periodic stack of amorphous Nd₂Ti₂O₇ and monolayer WSe₂, with two interfaces", "formula": "Nd22Ti22W12H8O81Se24", "method": "A stack is periodic, with one perfect trigonal prismatic sheet of 12 formula units between the two faces of a film of the insulator. The film was melted and quenched alone by the learned potential PET-MAD, with every mass set to 25 u, and four hydrogens on each face, which extra anions balance (two H₂O in an oxide). Restraints kept it within 21 Å, the anions apart, and each hydrogen on an anion near its face. That potential, with D3's dispersion, laid the sheet on the film and set the stack's height. Then r²SCAN+rVV10 relaxed its atoms for up to about eight steps at Γ, and r²SCAN at one other k-point lined up the sheet and the film's middle by the potentials at their atoms. The insulator's edges are medians over 6 cells of the glass alone, which PET-MAD quenched and r²SCAN relaxed. They are from PBE0 with 1/ε∞ of exact exchange, in one snapshot of PET-MAD's zero-point and 300 K vibrations. The sheet is cut from the 2H crystal, as r²SCAN+rVV10 relaxes that. Its edges are the free sheet's in HSE06, each moved as spin–orbit coupling moves r²SCAN's. The code is our DFT code, but for the crystal, the spin–orbit shifts and the glass's ε∞, which are VASP's.", "check_against_measurements": {"summary": "This method failed its check, against 20 barriers for holes by photoemission on MoS₂ and WS₂ of one or more layers. A change of insulator was 1.31 eV off (root mean square), where 0.5 was allowed and predicting no change gives 1.28. The values were 1.0 eV off, and the worst, one each of TiO₂ and ZnO, 2.5 eV. Three changes of channel on silica were 0.95 eV off, against 0.57. Six conduction edges by internal photoemission were from 0.4 eV too low to 1.4 eV too high. These figures are from before hydrogen was tethered to the anions in the melt. The channel's gap, which the barrier for electrons subtracts, is unchecked, as are the density, the permittivity and the bonds.", "properties": {}}, "known_limit": "Where our DFT code holds a lanthanide's 4f shell in the core, it uses pslibrary's PAW files with an added f projector. That projector was set by agreement with VASP, so a repeat in VASP isn't wholly independent.", "caveats": ["The barriers rest on the dipoles of the film's faces, which the potential and the assumed amount of hydrogen set, and the standard errors leave that out. The potential feels no long-range field, and nothing keeps a film unpolarised. So a stack's barriers are for the film's middle, between faces whose own can differ by 2 eV. An insulator that is grown on a sheet may meet it quite differently, and its screening of the sheet's gap isn't included.", "A stack has a gap if r²SCAN gives it over 0.3 eV at its one k-point. The others are averaged in, and the mean is unsound if they are the majority.", "The learned potential treated Nd as La. DFT has Nd with its 4f shell in the core, so the edges leave out any 4f levels.", "By our own rule, a cell is partly crystallised if its cations' strongest Bragg peak is over half a perfect crystal's. Glassy ones have 0.15 to 0.4 of it, and some lie between.", "The hybrid's gaps of these glasses can miss those of real films by about 2 eV either way. Silica's is 9.9 eV against a measured 8.9 (Afanas'ev and Stesmans, 2000).", "The quick quench leaves defects in some films, such as molecules of water, or silicon with under four anions."], "this_stack": {"electron_barrier_ev": 1.957, "hole_barrier_ev": 1.479, "r2scan_gap_at_one_k_point_ev": 2.214}, "mean_of_all_stacks": {"electron_barrier_ev": 1.732, "hole_barrier_ev": 1.704, "percent_with_a_gap": 100.0}, "partly_crystallised": false, "strongest_bragg_peak_of_the_cations": 0.22, "closest_pair_across_without_hydrogen": {"atoms": "Se–O", "angstrom": 2.99}, "hydrogens_on_no_anion": 0, "oxygens_with_two_or_more_hydrogens": 0, "quench_ps": 15.6, "structure_from_learned_potential": {"lattice_angstrom": [[11.424, 0.0, 0.0], [-5.712, 9.894, 0.0], [0.0, 0.0, 26.207]], "sites_fractional": [["W", 0.1437, 0.6509, 0.0571], ["Se", 0.8082, 0.3158, 0.9942], ["Se", 0.8092, 0.3156, 0.1206], ["W", 0.3099, 0.984, 0.0567], ["Se", 0.9762, 0.6518, 0.9948], ["Se", 0.9774, 0.6508, 0.121], ["W", 0.1421, 0.1493, 0.0568], ["Se", 0.8104, 0.8172, 0.9937], ["Se", 0.8104, 0.8173, 0.12], ["W", 0.308, 0.482, 0.0562], ["Se", 0.9752, 0.1493, 0.9935], ["Se", 0.9762, 0.1503, 0.1204], ["W", 0.4763, 0.8181, 0.0565], ["Se", 0.1417, 0.4833, 0.9933], ["Se", 0.1427, 0.4829, 0.1199], ["W", 0.475, 0.315, 0.0568], ["Se", 0.143, 0.9835, 0.9931], ["Se", 0.1444, 0.9848, 0.1206], ["W", 0.6434, 0.6505, 0.057], ["Se", 0.3084, 0.3153, 0.9933], ["Se", 0.3088, 0.3165, 0.1202], ["W", 0.8098, 0.984, 0.0569], ["Se", 0.4765, 0.6504, 0.9937], ["Se", 0.4739, 0.6487, 0.1193], ["W", 0.6414, 0.1497, 0.0569], ["Se", 0.3096, 0.817, 0.9932], ["Se", 0.3104, 0.8176, 0.1202], ["W", 0.8102, 0.4831, 0.0578], ["Se", 0.476, 0.1496, 0.9927], ["Se", 0.4756, 0.15, 0.1206], ["W", 0.9777, 0.8186, 0.0574], ["Se", 0.6439, 0.4829, 0.9949], ["Se", 0.6419, 0.4827, 0.1205], ["W", 0.9757, 0.3161, 0.0569], ["Se", 0.6434, 0.9842, 0.9932], ["Se", 0.6426, 0.9839, 0.1199], ["O", 0.593, 0.2548, 0.7483], ["O", 0.869, 0.1885, 0.6033], ["O", 0.9829, 0.7294, 0.8495], ["O", 0.7577, 0.029, 0.4019], ["O", 0.3173, 0.3388, 0.5249], ["Ti", 0.0653, 0.9701, 0.3239], ["Ti", 0.6104, 0.8592, 0.3841], ["Ti", 0.7423, 0.8419, 0.2757], ["Nd", 0.4204, 0.6545, 0.2831], ["Ti", 0.9078, 0.8453, 0.8392], ["Ti", 0.7537, 0.6015, 0.5439], ["O", 0.0968, 0.6433, 0.7698], ["O", 0.6773, 0.6705, 0.2908], ["Nd", 0.6154, 0.737, 0.6705], ["O", 0.2579, 0.0185, 0.6982], ["O", 0.256, 0.912, 0.7887], ["Ti", 0.1118, 0.0104, 0.6639], ["O", 0.5964, 0.4444, 0.5595], ["O", 0.9089, 0.9194, 0.6606], ["O", 0.1571, 0.171, 0.6364], ["O", 0.0762, 0.2671, 0.8804], ["Ti", 0.3633, 0.0088, 0.3642], ["O", 0.3079, 0.2828, 0.4242], ["Nd", 0.1895, 0.3282, 0.7213], ["Ti", 0.6632, 0.2835, 0.6788], ["Ti", 0.6833, 0.2498, 0.8073], ["Ti", 0.1451, 0.4202, 0.3458], ["Ti", 0.8694, 0.4446, 0.4503], ["Nd", 0.3767, 0.3676, 0.6104], ["O", 0.9357, 0.4722, 0.8973], ["O", 0.9922, 0.6736, 0.2867], ["O", 0.344, 0.2384, 0.7744], ["O", 0.7208, 0.3814, 0.3068], ["Ti", 0.6845, 0.0929, 0.61], ["O", 0.7599, 0.6381, 0.6743], ["Nd", 0.5125, 0.4525, 0.4661], ["Nd", 0.6577, 0.1, 0.466], ["O", 0.527, 0.029, 0.3744], ["O", 0.7325, 0.1246, 0.8082], ["Nd", 0.7708, 0.5874, 0.3506], ["O", 0.084, 0.9112, 0.6005], ["O", 0.7751, 0.5035, 0.4859], ["Ti", 0.2123, 0.0526, 0.7706], ["O", 0.4259, 0.7021, 0.3662], ["O", 0.6418, 0.8989, 0.3108], ["O", 0.136, 0.0409, 0.8327], ["O", 0.7573, 0.9694, 0.5074], ["O", 0.3865, 0.7122, 0.6791], ["O", 0.9258, 0.9426, 0.2806], ["Nd", 0.8389, 0.0369, 0.76], ["O", 0.8321, 0.4155, 0.69], ["O", 0.2137, 0.9439, 0.2968], ["O", 0.6981, 0.7694, 0.3921], ["O", 0.7806, 0.7563, 0.5819], ["O", 0.978, 0.2881, 0.3366], ["O", 0.6052, 0.2776, 0.8616], ["O", 0.7563, 0.3061, 0.4091], ["Nd", 0.1452, 0.3792, 0.4932], ["O", 0.6398, 0.1077, 0.6758], ["O", 0.6982, 0.2901, 0.6059], ["Nd", 0.9165, 0.0199, 0.5789], ["O", 0.2374, 0.7999, 0.364], ["O", 0.1529, 0.1337, 0.3435], ["O", 0.6699, 0.9254, 0.6111], ["O", 0.4588, 0.6039, 0.601], ["O", 0.6911, 0.6756, 0.4929], ["O", 0.5826, 0.0828, 0.5507], ["Nd", 0.2492, 0.8059, 0.7047], ["O", 0.0868, 0.0785, 0.7336], ["O", 0.9668, 0.6075, 0.4093], ["Ti", 0.3587, 0.3023, 0.3595], ["O", 0.881, 0.0025, 0.8518], ["O", 0.508, 0.8459, 0.4469], ["Ti", 0.1495, 0.754, 0.8263], ["O", 0.1743, 0.4924, 0.4097], ["Ti", 0.3002, 0.622, 0.6214], ["O", 0.2163, 0.7291, 0.4616], ["Nd", 0.252, 0.1134, 0.496], ["O", 0.1366, 0.5214, 0.5519], ["O", 0.4947, 0.4785, 0.883], ["O", 0.4102, 0.1769, 0.3377], ["O", 0.2137, 0.6705, 0.8612], ["O", 0.631, 0.8103, 0.753], ["O", 0.3262, 0.7891, 0.2623], ["O", 0.9989, 0.2753, 0.7578], ["O", 0.8898, 0.8338, 0.7743], ["O", 0.1505, 0.6546, 0.6359], ["O", 0.2011, 0.4379, 0.6422], ["O", 0.5358, 0.4414, 0.374], ["Nd", 0.5536, 0.7755, 0.5347], ["O", 0.3892, 0.1678, 0.5767], ["Nd", 0.2786, 0.2793, 0.8615], ["Nd", 0.7516, 0.1917, 0.3367], ["O", 0.1735, 0.561, 0.3036], ["O", 0.5221, 0.2337, 0.4866], ["Ti", 0.1818, 0.7296, 0.3003], ["O", 0.6311, 0.5001, 0.7836], ["O", 0.2979, 0.412, 0.3231], ["O", 0.0256, 0.7704, 0.6875], ["O", 0.5342, 0.3424, 0.6717], ["O", 0.9984, 0.8513, 0.3775], ["O", 0.2757, 0.9934, 0.4224], ["O", 0.9131, 0.3491, 0.4921], ["Ti", 0.5061, 0.3704, 0.7403], ["O", 0.3796, 0.5872, 0.4734], ["Ti", 0.1089, 0.786, 0.4251], ["Nd", 0.96, 0.4301, 0.6114], ["Nd", 0.8745, 0.9084, 0.4517], ["O", 0.0477, 0.105, 0.4991], ["O", 0.8319, 0.4216, 0.8061], ["Ti", 0.9053, 0.7511, 0.6353], ["Ti", 0.5553, 0.2424, 0.5548], ["O", 0.0557, 0.8392, 0.4809], ["O", 0.2773, 0.4389, 0.8093], ["Nd", 0.8702, 0.6059, 0.7452], ["Nd", 0.1593, 0.7505, 0.5526], ["Nd", 0.7459, 0.5044, 0.8753], ["O", 0.6347, 0.8141, 0.2177], ["Ti", 0.3363, 0.6801, 0.4301], ["O", 0.9092, 0.6217, 0.5818], ["O", 0.3629, 0.7695, 0.5716], ["Nd", 0.5216, 0.627, 0.8046], ["O", 0.4457, 0.4867, 0.7203], ["Nd", 0.0527, 0.4314, 0.8283], ["O", 0.7411, 0.7171, 0.8596], ["H", 0.6521, 0.7753, 0.1879], ["H", 0.9552, 0.6311, 0.2543], ["H", 0.6227, 0.3375, 0.3061], ["H", 0.2672, 0.0043, 0.2698], ["H", 0.0012, 0.1744, 0.8766], ["H", 0.499, 0.5294, 0.9131], ["H", 0.7996, 0.9864, 0.8689], ["H", 0.0069, 0.538, 0.9187]]}, "structure_after_r2scan": {"lattice_angstrom": [[11.424, 0.0, 0.0], [-5.712, 9.894, 0.0], [0.0, 0.0, 26.207]], "sites_fractional": [["W", 0.1159, 0.6396, 0.0555], ["Se", 0.7814, 0.305, 0.9919], ["Se", 0.7825, 0.3054, 0.1197], ["W", 0.2817, 0.9726, 0.0557], ["Se", 0.9486, 0.6411, 0.9926], ["Se", 0.9498, 0.6397, 0.1199], ["W", 0.1146, 0.1389, 0.0554], ["Se", 0.7827, 0.8072, 0.9922], ["Se", 0.7814, 0.8063, 0.1199], ["W", 0.2816, 0.4725, 0.0551], ["Se", 0.9472, 0.1385, 0.9919], ["Se", 0.9489, 0.1398, 0.1195], ["W", 0.4483, 0.8065, 0.0555], ["Se", 0.1149, 0.4727, 0.9913], ["Se", 0.1158, 0.4728, 0.1192], ["W", 0.4489, 0.3054, 0.0553], ["Se", 0.1143, 0.9718, 0.9919], ["Se", 0.1159, 0.9738, 0.1197], ["W", 0.616, 0.6399, 0.0558], ["Se", 0.2818, 0.3052, 0.9914], ["Se", 0.2821, 0.306, 0.1187], ["W", 0.7812, 0.9728, 0.0561], ["Se", 0.4492, 0.6399, 0.9918], ["Se", 0.4476, 0.639, 0.119], ["W", 0.6151, 0.1392, 0.056], ["Se", 0.2817, 0.8064, 0.9915], ["Se", 0.282, 0.8061, 0.1195], ["W", 0.7834, 0.4723, 0.0561], ["Se", 0.4488, 0.1385, 0.9916], ["Se", 0.4482, 0.1394, 0.1194], ["W", 0.9485, 0.8068, 0.0565], ["Se", 0.6181, 0.4733, 0.9925], ["Se", 0.6153, 0.4722, 0.1193], ["W", 0.9488, 0.3063, 0.0554], ["Se", 0.6154, 0.9732, 0.9919], ["Se", 0.6141, 0.9721, 0.1198], ["O", 0.6033, 0.2567, 0.7453], ["O", 0.8926, 0.1943, 0.5994], ["O", 0.978, 0.7219, 0.8481], ["O", 0.7729, 0.0269, 0.4026], ["O", 0.3206, 0.3242, 0.5283], ["Ti", 0.0715, 0.996, 0.3256], ["Ti", 0.6132, 0.8635, 0.3877], ["Ti", 0.7323, 0.8076, 0.2984], ["Nd", 0.4069, 0.6796, 0.2891], ["Ti", 0.9008, 0.8355, 0.8383], ["Ti", 0.7789, 0.6022, 0.5358], ["O", 0.0949, 0.6429, 0.7644], ["O", 0.722, 0.6501, 0.2962], ["Nd", 0.6363, 0.7634, 0.6716], ["O", 0.26, 0.0153, 0.697], ["O", 0.2549, 0.9084, 0.7877], ["Ti", 0.123, 0.0232, 0.6621], ["O", 0.6169, 0.454, 0.5541], ["O", 0.9164, 0.9274, 0.6577], ["O", 0.1982, 0.1965, 0.6424], ["O", 0.0785, 0.2761, 0.8777], ["Ti", 0.3859, 0.0291, 0.3905], ["O", 0.2899, 0.3141, 0.4222], ["Nd", 0.2071, 0.3338, 0.7186], ["Ti", 0.6836, 0.2944, 0.6766], ["Ti", 0.6972, 0.256, 0.8047], ["Ti", 0.1486, 0.442, 0.3517], ["Ti", 0.9228, 0.4485, 0.4484], ["Nd", 0.4057, 0.3849, 0.6107], ["O", 0.9258, 0.4625, 0.8989], ["O", 0.9804, 0.6595, 0.2936], ["O", 0.3533, 0.2482, 0.7702], ["O", 0.6937, 0.3252, 0.3017], ["Ti", 0.7087, 0.1042, 0.6088], ["O", 0.7621, 0.649, 0.6721], ["Nd", 0.5022, 0.4363, 0.4671], ["Nd", 0.6927, 0.1075, 0.4697], ["O", 0.5562, 0.0488, 0.3907], ["O", 0.7768, 0.156, 0.8102], ["Nd", 0.7714, 0.5249, 0.3514], ["O", 0.1053, 0.9524, 0.5934], ["O", 0.8363, 0.4997, 0.4935], ["Ti", 0.2221, 0.0583, 0.77], ["O", 0.4213, 0.7079, 0.3755], ["O", 0.6151, 0.8839, 0.3159], ["O", 0.1592, 0.0599, 0.8322], ["O", 0.7661, 0.9611, 0.5061], ["O", 0.4073, 0.7422, 0.679], ["O", 0.9042, 0.9425, 0.2958], ["Nd", 0.8636, 0.0453, 0.7609], ["O", 0.8491, 0.431, 0.6895], ["O", 0.1647, 0.9363, 0.2815], ["O", 0.7119, 0.7795, 0.3807], ["O", 0.7987, 0.7622, 0.5724], ["O", 0.9893, 0.3071, 0.3348], ["O", 0.6153, 0.2766, 0.8588], ["O", 0.7929, 0.3504, 0.4011], ["Nd", 0.1459, 0.3512, 0.4899], ["O", 0.6746, 0.1245, 0.6755], ["O", 0.7255, 0.3029, 0.6048], ["Nd", 0.9183, 0.013, 0.5745], ["O", 0.2525, 0.855, 0.3647], ["O", 0.1676, 0.1693, 0.3304], ["O", 0.6823, 0.9302, 0.6079], ["O", 0.4867, 0.6175, 0.6069], ["O", 0.7068, 0.6594, 0.4823], ["O", 0.6065, 0.0957, 0.5503], ["Nd", 0.244, 0.8047, 0.7034], ["O", 0.094, 0.0842, 0.7336], ["O", 0.9825, 0.6262, 0.4068], ["Ti", 0.349, 0.3142, 0.3606], ["O", 0.8899, 0.0008, 0.8504], ["O", 0.5206, 0.839, 0.4555], ["Ti", 0.1436, 0.7464, 0.8228], ["O", 0.1465, 0.4847, 0.4195], ["Ti", 0.3268, 0.6383, 0.6238], ["O", 0.2251, 0.737, 0.4595], ["Nd", 0.2436, 0.0914, 0.5211], ["O", 0.0852, 0.4969, 0.5368], ["O", 0.4966, 0.4734, 0.8771], ["O", 0.3851, 0.1602, 0.3532], ["O", 0.1934, 0.6535, 0.8596], ["O", 0.6485, 0.8247, 0.7543], ["O", 0.3099, 0.8026, 0.2622], ["O", 0.012, 0.2835, 0.7514], ["O", 0.8984, 0.8331, 0.7725], ["O", 0.1658, 0.6551, 0.6319], ["O", 0.2194, 0.4499, 0.6387], ["O", 0.5351, 0.4288, 0.3768], ["Nd", 0.573, 0.7658, 0.5356], ["O", 0.4223, 0.1837, 0.5823], ["Nd", 0.2789, 0.2929, 0.8541], ["Nd", 0.7635, 0.1841, 0.3405], ["O", 0.1765, 0.5953, 0.3189], ["O", 0.5379, 0.2453, 0.4859], ["Ti", 0.1768, 0.7589, 0.3042], ["O", 0.6461, 0.5068, 0.7803], ["O", 0.3062, 0.4456, 0.3265], ["O", 0.0323, 0.7743, 0.6806], ["O", 0.5538, 0.3533, 0.6693], ["O", 0.0395, 0.9025, 0.3869], ["O", 0.2916, 0.0011, 0.4484], ["O", 0.9111, 0.2927, 0.474], ["Ti", 0.5196, 0.3749, 0.7374], ["O", 0.3849, 0.573, 0.4789], ["Ti", 0.1126, 0.8001, 0.4274], ["Nd", 0.9828, 0.4315, 0.6162], ["Nd", 0.8801, 0.8983, 0.4496], ["O", 0.054, 0.1015, 0.4992], ["O", 0.8375, 0.4325, 0.8022], ["Ti", 0.9052, 0.7516, 0.6324], ["Ti", 0.5802, 0.2553, 0.5527], ["O", 0.0394, 0.8198, 0.4858], ["O", 0.2807, 0.4512, 0.8026], ["Nd", 0.8759, 0.6142, 0.7413], ["Nd", 0.1493, 0.7172, 0.5463], ["Nd", 0.748, 0.5017, 0.87], ["O", 0.6136, 0.7631, 0.2368], ["Ti", 0.3496, 0.683, 0.4403], ["O", 0.9232, 0.6295, 0.5852], ["O", 0.3637, 0.7418, 0.5636], ["Nd", 0.5313, 0.6257, 0.7981], ["O", 0.4593, 0.4938, 0.7182], ["Nd", 0.0416, 0.4209, 0.8229], ["O", 0.7341, 0.7099, 0.8564], ["H", 0.6372, 0.7267, 0.208], ["H", 0.9437, 0.6699, 0.262], ["H", 0.5966, 0.283, 0.2989], ["H", 0.2517, 0.0165, 0.2761], ["H", 0.0065, 0.1818, 0.8763], ["H", 0.5064, 0.5317, 0.9054], ["H", 0.813, 0.997, 0.8674], ["H", 0.0094, 0.5426, 0.9082]]}, "definitions": "The barrier for holes is the channel's valence edge less the insulator's, and that for electrons is the insulator's conduction edge less the channel's. By our own rule, the glass's valence edge passes over one filled level for every 20 anions, which in oxides usually puts it 0.2 to 0.7 eV under the highest, and with nitrogen can put it further. Its conduction edge passes over up to as many empty levels that are spread over fewer than ten atoms.", "run_times": ["r²SCAN and HSE06 on the channel in our DFT code, 2 runs (3 to 12 atoms): 24 to 45 s each on 16 vCPUs (AMD EPYC, Intel Xeon).", "melt, quench and vibrations of the glass with PET-MAD, 6 runs (99 atoms): 1,005 to 1,833 s each on 4 vCPUs (AMD EPYC, Intel Xeon).", "r²SCAN relaxation of the glass in our DFT code, 6 runs (99 atoms): 163 to 929 s each on 16 vCPUs (AMD EPYC, Intel Xeon).", "levels of the glass in our DFT code, once with HSE06 and twice with dielectric-dependent PBE0, 6 runs (99 atoms): 254 to 757 s each on 16 vCPUs (AMD EPYC, Intel Xeon).", "melt and quench of the film with PET-MAD, 16 runs (133 atoms): 672 to 4,160 s each on 4 vCPUs (AMD EPYC, Intel Xeon).", "relaxation of the sheet on the film with PET-MAD and D3, 16 runs (169 atoms): 341 to 634 s each on 4 vCPUs (AMD EPYC, Intel Xeon).", "r²SCAN+rVV10 relaxation of the stack in our DFT code, 16 runs (169 atoms): 128 to 305 s each on 16 vCPUs (AMD EPYC, Intel Xeon)."]}